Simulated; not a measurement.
{"formula": "YFeCrO5", "space_group": "P2_1/c", "property": "magnetic ordering temperature, exchange couplings and magnons", "method": {"name": "r²SCAN linear response, with a classical Monte Carlo", "program": "The DFT code and UppASD 6.0.2", "known_error": "On insulators it came within a fifth of the measured ordering temperature for 10 of 16 in our first test, but within a quarter for only 3 of 11 in a second, where it gave 0.5 to 5 times the measured one."}, "notes": ["The spins are turned slightly, with all the electrons free to relax, and the energy is mapped on E = −Σ J e·e over pairs of unit vectors, so a positive J favours parallel spins.", "The response is on a k-mesh of 315 points, with 332 empty bands and a smearing of 0.1 eV.", "The response leaves out the U with which the crystal was relaxed.", "The Curie–Weiss temperature is much rougher than an ordering temperature, and can have the wrong sign where couplings compete.", "An element's sites are numbered as they come in the structure.", "The remaining notes are on the crystal's structure and ground state.", "In our tests on oxides, the gap in r²SCAN with a U missed measured ones by 0.5 eV on average, and was about as often too wide as too narrow.", "r²SCAN+U can choose the wrong magnetic order, or give one to a crystal that really has none.", "With a U, an order of the d orbitals can distort a crystal far more than it really does."], "values": {"curie_temperature_K": null}, "structure": {"cell": {"a": 5.745, "b": 7.3, "c": 8.514, "beta": 90.14}, "sites": [["Y", "4e", 0.0028, 0.134, 0.1687], ["Fe", "4e", 0.4955, 0.1101, 0.8543], ["Cr", "4e", 0.2499, 0.5023, 0.9968], ["O", "4e", 0.0096, 0.1615, 0.4427], ["O", "4e", 0.2384, 0.1048, 0.7039], ["O", "4e", 0.2454, 0.6103, 0.8004], ["O", "4e", 0.2665, 0.5013, 0.5024], ["O", "4e", 0.494, 0.648, 0.0724]], "relaxed_in": "r²SCAN+U (U = 2.5 eV on Fe and 1 eV on Cr)", "starting_structure": "a guess, made by putting other elements into another crystal's structure, and relaxing or resizing it with learned potentials"}, "ground_state": {"method": "r²SCAN+U", "program": "dft", "energy_above_hull_meV_per_atom": 10, "magnetic_order": "ferrimagnetic"}, "notes_on_the_results": {"notes": ["Since this calculation closes the gap, none of the figures below is given as a value.", "In this calculation it is a metal, although the ground state has a gap, so what follows are a metal's couplings and may be far from the insulator's. Its spins are Fe 4.82 and Cr 1.85 μB, with what they induce around them. The moments on O4 (0.24 μB), O5 (0.16 μB), O3 (0.13 μB) and O2 (0.12 μB) count as induced, and not as spins.", "The chief couplings in meV, each with the first atom's number of such neighbours and how their spins lie: Cr–Cr +7.2 (1 at 2.87 Å, parallel), +3.2 (1 at 2.87 Å, parallel); Fe–Fe +8.8 (1 at 2.96 Å, parallel), −0.20 (2 at 4.06 Å, parallel), +4.1 (1 at 6.24 Å, parallel); Fe–Cr −24.4 (1 at 3.42 Å, opposed), −14.0 (2 at 3.42 Å, opposed), +7.2 (1 at 3.45 Å, opposed), −1.4 (1 at 5.28 Å, opposed), −0.7 (1 at 5.28 Å, opposed). They are chosen by strength, number and nearness, and the strongest left out is Fe–Cr −1.3 (1 at 5.36 Å, opposed).", "All of one atom's couplings add up to: Fe +54.3, Cr +58.4 meV. In such a sum each counts as positive where it favours this order. The model fades them out between 7 and 14 Å, and each sum is of the faded ones, though the chief couplings are given whole. In the model, parallel spins lie 47 meV per spin above this order, with the structure held.", "In the model this order is stable against every small turn, so no spiral, canting or other order lies lower.", "In a classical Monte Carlo (UppASD) it orders at 108 K, against 218 K in mean field. The Curie–Weiss temperature is −94 K. In a ferrimagnet the Curie–Weiss temperature describes only the susceptibility far above the transition, and says little about the transition itself.", "Magnons, by UppASD's linear spin-wave theory without anisotropy: their band is 77 meV wide, and the stiffness D of ħω = Dq² is 86 meV Å², the geometric mean of three principal values that run from 34 to 150. That is an exchange stiffness A of 1.1 pJ/m. The higher magnons would be broadened by the electrons' spin flips.", "The remaining notes are on the crystal's structure and ground state.", "The crystal's relaxation began in space group Pbam with 32 atoms in the primitive cell, and didn't keep that symmetry."]}, "run_times": {"this_property": ["r²SCAN single point (32 atoms, 48 k-points, spin-polarised, light settings): 33 s on 16 vCPUs (AMD EPYC).", "r²SCAN single point with exchange couplings (32 atoms, 315 k-points, spin-polarised): 3.1 h on 32 vCPUs (AMD EPYC).", "UppASD, classical Heisenberg Monte Carlo temperature scan with the model's ground state and spin waves (8 spins and 1,010 couplings per cell, supercells of some thousands of spins): 25 s on 16 vCPUs (AMD EPYC).", "Together these used 100 vCPU-hours."]}}